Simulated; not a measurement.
{"formula": "CuZnP", "space_group": "P3m1", "property": "relaxed structure and formation energy", "method": {"name": "r²SCAN", "program": "dft", "known_error": "On compounds other than oxides and halides in our tests, it missed measured formation enthalpies by 0.06 eV per atom and volumes by 1.6% on average. Its competing phases and elements may have used any of our builds. Put on one zero, their energies agreed within 0.13 meV per atom in nine of ten, but about one magnetic run in fifty ended in another state."}, "notes": ["A learned potential took the relaxation's first steps, and DFT finished it. No distortion of lower symmetry was looked for, except any that an order of spins or orbitals brings, so the crystal may be unstable against one.", "The hull is built from a list of measured and predicted phases of these elements, in the same method. Most of those were relaxed by a learned potential and then loosely by DFT, which in a few left the potential's cell as it was.", "In our tests the cohesive energies of 22 transition metals missed by 0.4 eV per atom on average, and a compound carries its elements' errors in proportion.", "The states at the Fermi level are averaged over about 0.1 eV.", "A label such as Cu1 counts that element's sites, in the structure's order.", "The formation energy is relative to fcc Cu, hcp Zn and black P (measured enthalpies usually start from red P or else from white P, which lies higher)."], "structure": {"cell": {"a": 3.914, "c": 6.999}, "sites": [["Cu", "1a", 0, 0, 0], ["Cu", "1b", "1/3", "2/3", 0.1583], ["Zn", "1a", 0, 0, 0.3583], ["Zn", "1c", "2/3", "1/3", 0.654], ["P", "1b", "1/3", "2/3", 0.4969], ["P", "1c", "2/3", "1/3", 0.9858]], "relaxed_in": "r²SCAN", "before_relaxation": {"source": "a calculated one from the Alexandria database", "space_group": "P3m1", "cell": {"a": 3.959, "c": 7.052}, "sites": [["Cu", "1a", 0, 0, 0], ["Cu", "1b", "1/3", "2/3", 0.1613], ["Zn", "1a", 0, 0, 0.364], ["Zn", "1c", "2/3", "1/3", 0.6575], ["P", "1b", "1/3", "2/3", 0.4999], ["P", "1c", "2/3", "1/3", 0.9909]]}}, "values": {"formation_energy_eV_per_atom": -0.144, "energy_above_hull_meV_per_atom": 66, "cohesive_energy_eV_per_atom": 3.06, "band_gap_eV": 0.0, "states_at_fermi_level_per_eV_per_atom": 0.17, "unenhanced_sommerfeld_coefficient_mJ_per_K2_per_mol_of_atoms": 0.4, "density_g_per_cm3": 5.72, "volume_Å3_per_atom": 15.48, "magnetic_order": "none", "dimensions_of_bonding": 3, "is_polar": true, "nearest_neighbours_Å": {"Cu–P": 2.26, "Zn–P": 2.32}, "neighbours": {"Cu1": "3 P at 2.26 Å, 1 Zn at 2.51 Å and 3 Cu at 2.52 Å", "Cu2": "4 P (1 at 2.37 and 3 at 2.56 Å), 3 Cu at 2.52 Å and 3 Zn at 2.66 Å [CuP₄ tetrahedron, angles 100 to 118°]", "Zn1": "3 P at 2.46 Å, 4 Cu (1 at 2.51 and 3 at 2.66 Å) and 3 Zn at 3.06 Å", "Zn2": "4 P (1 at 2.32 and 3 at 2.51 Å) and 3 Zn at 3.06 Å [ZnP₄ tetrahedron, angles 102 to 116°]", "P1": "1 Cu at 2.37 Å and 6 Zn (3 at 2.46 and 3 at 2.51 Å)", "P2": "6 Cu (3 at 2.26 and 3 at 2.56 Å) and 1 Zn at 2.32 Å"}, "lowest_mixture_of_other_formulas": [{"formula": "Cu3Zn", "space_group": "Pm-3m", "share_of_atoms": 0.444, "formation_energy_eV_per_atom": -0.076, "structure_is_by_analogy": true}, {"formula": "ZnP2", "space_group": "P4_32_12", "share_of_atoms": 0.417, "formation_energy_eV_per_atom": -0.331, "structure_is_from": "the Materials Project"}, {"formula": "Zn3P2", "space_group": "P4_2/nmc", "share_of_atoms": 0.139, "formation_energy_eV_per_atom": -0.277, "structure_is_from": "the Materials Project"}], "energy_above_that_mixture_meV_per_atom": 66}, "notes_on_the_results": {"notes": ["Through its 3 P, Cu1 shares edges with 3 Cu, and corners with 9 Cu (Cu–P–Cu 120 to 149°) and 3 Zn. Through its 4 P, Cu2 shares edges with 3 Cu, and corners with 9 Cu (Cu–P–Cu 100 to 149°) and 9 Zn. Through its 3 P, Zn1 shares edges with 3 Zn, and corners with 3 Cu and 9 Zn (Zn–P–Zn 105 to 177°). Through its 4 P, Zn2 shares edges with 3 Zn, and corners with 9 Cu and 9 Zn (Zn–P–Zn 102 to 177°).", "Another structure of this formula, one built by analogy with a form of MgCuP, in space group Pnma, lies 36 meV per atom above the crystal.", "No lower state came from starting with parallel spins.", "Its electrons could fill whole bands, but these overlap the next by at least 1.53 eV."]}, "run_times": {"relaxation_and_ground_state": ["The learned potential PET-MAD, first guess at the structure, which DFT may not use (6 atoms): 12 s on 4 vCPUs (AMD EPYC).", "r²SCAN single point, 5 runs (6 atoms): from 4 s (405 k-points, light settings) to 22 s (1,125 k-points) on 4 vCPUs, summing to 46 s.", "r²SCAN relaxation (6 atoms, 450 k-points, 6 steps): 23 s on 4 vCPUs (Intel Xeon).", "r²SCAN single point with band energies (6 atoms, 576 k-points, bands at 320 k-points): 24 s on 4 vCPUs (Intel Xeon).", "Together these used 7.0 vCPU-minutes."]}}